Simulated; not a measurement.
{"material": "LuPd2Si2", "structure_type": "space group I4/mmm", "space_group": "I4/mmm (139)", "method": "Plane-wave PAW DFT, on a perfect, fully ordered crystal. r²SCAN, PBEsol and RPBE each relaxed it at 0 K within its space group, and searched its primitive cell for a lower electronic or magnetic state. Each keeps its own lattice. The main method is r²SCAN, whose lattice and moments any further method takes, with no such search. Spin–orbit coupling is left out unless it's named. The linearised Boltzmann equation was solved with harmonic phonons and their couplings from density-functional perturbation theory. It leaves out thermal expansion, anharmonicity, defects, and scattering by other electrons or by spins. A mean resistivity is that of the mean conductivity. A mean free path is the Fermi surface's ρλ over the resistivity, unless it's weighted by the current.", "lab_check": "This method missed its lab check. At room temperature the main method differed from the measured phonon-limited resistivities of 10 compounds by a factor of 1.6 on average (7 too low). Studies of one compound can differ by 70%. It differed from 16 less certain values, most of which include defects' resistance, by a factor of 1.9 on average (15 too low).", "conventional_cell_by_method": {"r²SCAN": {"a_A": 4.0733, "c_A": 9.9464}, "PBEsol": {"a_A": 4.0428, "c_A": 9.9268}, "RPBE": {"a_A": 4.1424, "c_A": 10.0346}}, "primitive_cell_in_r²SCAN": {"vectors_A": [[-2.0367, 2.0367, 4.9732], [2.0367, -2.0367, 4.9732], [2.0367, 2.0367, -4.9732]], "fractional_sites": [["Lu", 0.0, 0.0, 0.0], ["Pd", 0.75, 0.25, 0.5], ["Pd", 0.25, 0.75, 0.5], ["Si", 0.3852, 0.3852, 0.0], ["Si", 0.6148, 0.6148, 0.0]]}, "by_method": {"r²SCAN": {"resistivity_uohm_cm": {"295 K": {"along a": 22.3, "along c": 9.33, "mean": 15.2}, "373 K": {"along a": 28.8, "along c": 12.1, "mean": 19.7}, "673 K": {"along a": 53.0, "along c": 22.9, "mean": 36.9}}, "at_295_K": {"mean_free_path_nm": {"along a": 6.49, "along c": 7.99}, "current_weighted_mean_free_path_nm": {"along a": 7.5, "along c": 8.61}}, "on_the_0_K_Fermi_surface": {"electron_phonon_coupling": 0.419, "transport_coupling": {"along a": 0.474, "along c": 0.42}, "log_mean_phonon_meV": 15.0, "squared_plasma_energy_eV2": {"along a": 22.7, "along c": 49.3}}}, "PBEsol": {"resistivity_uohm_cm": {"295 K": {"along a": 23.0, "along c": 9.61, "mean": 15.7}, "373 K": {"along a": 29.7, "along c": 12.5, "mean": 20.3}, "673 K": {"along a": 54.5, "along c": 23.5, "mean": 37.9}}, "at_295_K": {"mean_free_path_nm": {"along a": 6.11, "along c": 7.64}, "current_weighted_mean_free_path_nm": {"along a": 7.27, "along c": 8.33}}, "on_the_0_K_Fermi_surface": {"electron_phonon_coupling": 0.416, "transport_coupling": {"along a": 0.469, "along c": 0.412}, "log_mean_phonon_meV": 14.5, "squared_plasma_energy_eV2": {"along a": 21.6, "along c": 47.2}}}, "RPBE": {"resistivity_uohm_cm": {"295 K": {"along a": 24.1, "along c": 10.2, "mean": 16.6}, "373 K": {"along a": 31.1, "along c": 13.2, "mean": 21.4}, "673 K": {"along a": 57.2, "along c": 25.0, "mean": 40.0}}, "at_295_K": {"mean_free_path_nm": {"along a": 6.13, "along c": 7.55}, "current_weighted_mean_free_path_nm": {"along a": 7.0, "along c": 8.05}}, "on_the_0_K_Fermi_surface": {"electron_phonon_coupling": 0.413, "transport_coupling": {"along a": 0.466, "along c": 0.41}, "log_mean_phonon_meV": 14.2, "squared_plasma_energy_eV2": {"along a": 20.9, "along c": 44.5}}}, "r²SCAN with spin–orbit coupling": {"resistivity_uohm_cm": {"295 K": {"along a": 22.8, "along c": 9.61, "mean": 15.6}, "373 K": {"along a": 29.4, "along c": 12.5, "mean": 20.2}, "673 K": {"along a": 54.3, "along c": 23.5, "mean": 37.8}}, "at_295_K": {"mean_free_path_nm": {"along a": 6.37, "along c": 7.85}, "current_weighted_mean_free_path_nm": {"along a": 7.35, "along c": 8.46}}, "on_the_0_K_Fermi_surface": {"electron_phonon_coupling": 0.422, "transport_coupling": {"along a": 0.474, "along c": 0.423}, "log_mean_phonon_meV": 14.9, "squared_plasma_energy_eV2": {"along a": 22.3, "along c": 48.4}}}}, "mean_resistivity_at_295_K": {"range_across_methods_as_percent_of_their_mean": 8.4, "over_copper's_in_the_same_functional": {"r²SCAN": 9.19, "PBEsol": 9.69, "RPBE": 8.88, "r²SCAN with spin–orbit coupling": 9.43}}, "convergence_in_r²SCAN_at_295_K": {"meshes": {"electrons": [20, 20, 20], "phonons": [4, 4, 4], "scattering": [16, 16, 16]}, "compared_with": "only a scattering mesh of half the divisions", "largest_change_of_the_resistivity_along_an_axis_percent": -0.3}, "run_times": ["r²SCAN relaxation of the crystal, with a search for lower electronic states, in the DFT code (5 atoms): 458 s on 32 vCPUs (AMD EPYC 9755).", "PBEsol relaxation of the crystal, with a search for lower electronic states, in the DFT code (5 atoms): 152 s on 32 vCPUs (AMD EPYC).", "RPBE relaxation of the crystal, with a search for lower electronic states, in the DFT code (5 atoms): 127 s on 32 vCPUs (AMD EPYC).", "r²SCAN phonons and phonon-limited resistivity, in the DFT code, 2 runs (5 atoms): 2,208 to 3,226 s each on 32 vCPUs (AMD EPYC 9755, Intel Xeon).", "PBEsol phonons and phonon-limited resistivity, in the DFT code (5 atoms): 84 s on one H100.", "RPBE phonons and phonon-limited resistivity, in the DFT code (5 atoms): 669 s on 32 vCPUs (AMD EPYC).", "r²SCAN with spin–orbit coupling phonons and phonon-limited resistivity, in the DFT code (5 atoms): 543 s on one H100.", "PBEsol phonons and phonon-limited resistivity, in the DFT code (5 atoms): 1,540 s on 32 vCPUs (AMD EPYC 9755).", "RPBE phonons and phonon-limited resistivity, in the DFT code (5 atoms): 113 s on one H100.", "r²SCAN with spin–orbit coupling phonons and phonon-limited resistivity, in the DFT code (5 atoms): 29,160 s on 32 vCPUs (Intel Xeon)."]}